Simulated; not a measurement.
{"formula": "RaMoF5", "space_group": "P2_12_12_1", "property": "Bader charges", "method": {"name": "r²SCAN+U (U = 2.7 eV on Mo), with Bader's analysis of the density", "program": "our DFT code", "known_error": "In our tests on over 100 crystals, our DFT code's and VASP's mean charges of an element differed by 0.01 e in the median, and by about 0.3 e at most, in perchlorates, where our DFT code's match a calculation with all the electrons."}, "notes": ["A Bader charge is not an oxidation state: in a salt it's usually smaller, and in an alloy it also counts how the atoms share the space.", "Our own script averages the atoms' charges, and gives any maximum of the density on a bond between two like atoms of a non-metal or metalloid to those atoms.", "The values leave out spin–orbit coupling.", "The remaining notes are on the crystal's structure and ground state.", "Nearly all the compounds of Ra from which the hull is built are copies of like elements' compounds, so a missing competing phase is likelier than usual.", "The gap in r²SCAN+U may be too narrow, but a U on Mo or W can also open a gap in a crystal that is really a metal.", "r²SCAN+U can choose the wrong magnetic order, or give one to a crystal that really has none."], "caution": "The crystal's structure or ground state is in some doubt; see the notes after the results.", "values": {"mean_charges_e": {"Ra": 1.8, "Mo": 2.14, "F": -0.79}, "mean_basin_volumes_Å3": {"Ra": 27.1, "Mo": 12.5, "F": 14.2}}, "structure": {"cell": {"a": 5.031, "b": 5.965, "c": 14.767}, "sites": [["Ra", "4a", 0.2316, 0.1612, 0.1586], ["Mo", "4a", 0.1752, 0.1456, 0.415], ["F", "4a", 0.0049, 0.3883, 0.4987], ["F", "4a", 0.0208, 0.8923, 0.4909], ["F", "4a", 0.1494, 0.6583, 0.1662], ["F", "4a", 0.1937, 0.0903, 0.8251], ["F", "4a", 0.1974, 0.599, 0.831]], "relaxed_in": "r²SCAN+U (U = 2.7 eV on Mo)", "starting_structure": "a guess, made by putting other elements into another crystal's structure, with its cell estimated from like compounds, by learned potentials and a fit to DFT's volumes"}, "ground_state": {"method": "r²SCAN+U", "program": "our DFT code", "energy_above_hull_meV_per_atom": 0, "magnetic_order": "antiferromagnetic", "kind_of_order_is_decided_in_this_method": false}, "notes_on_the_results": {"notes": ["The remaining notes are on the crystal's structure and ground state.", "The crystal's relaxation moved far from the starting structure.", "The magnetic order is undecided, since the lowest states are too close to rank with confidence.", "The gap depends on the order: in r²SCAN+U and on the same k-points, another state, with a net moment of 3.0 μB per formula unit, has a gap that is 0.10 eV narrower."]}, "run_times": {"this_property": ["Our DFT code, r²SCAN+U single point with Bader charges (28 atoms, 100 k-points, spin-polarised): 66 s on 16 vCPUs (AMD EPYC)."]}}